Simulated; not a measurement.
{"reaction": "W(CO)5(NMe3) → W(CO)5 + NMe3", "what": "Loss of NMe3 from pentacarbonyl(trimethylamine)tungsten as a neutral molecule, in the gas", "ligands": {"CO": "carbonyl", "NMe3": "trimethylamine"}, "about": "Each species is calculated as one uncharged molecule in vacuum, in its lowest form found, whatever its form in a real solid, liquid or vapour. Molecules are chosen to fill series, and some have never been made.", "series": ["Loss of NMe3 from M(CO)5(NMe3) as a neutral molecule, in the gas", "Loss of L from W(CO)5L as a neutral molecule, in the gas"], "method": {"program": "The DFT code, in Gaussian basis sets, with all electrons and scalar relativity (X2C).", "structures": "Shapes, conformers and spins were searched with the learned potential OrbMol-v2. The lowest few of each spin were then relaxed in PBE0-D3(BJ), which also gave the harmonic vibrations. That used x2c-TZVPPall on C and H, and the energies' basis on other atoms.", "energies": "Single points on those structures, each with a search for lower electronic states, in x2c-TZVPPall (quadruple zeta from K on) with added diffuse functions, and with no counterpoise correction. Open shells are unrestricted, and so is a singlet where that lowers it. Each species has the spin that is lowest in ωB97M-V, which is the main method. ωB97M(2) is a double hybrid. Its second-order term can fail badly for a partly filled d shell, above all in the first row.", "CCSD(T)": "On restricted Hartree–Fock orbitals, in x2c-TZVPPall, plus MP2's change on going to x2c-QZVPPall with added diffuse functions. Hf to Hg instead have cc-pwCVTZ-PP and cc-pwCVQZ-PP, with core potentials. The valence is correlated, with any shells just under it, and the rest is frozen. It isn't extrapolated to a complete basis.", "thermal_terms": "An ideal gas at 1 bar, of rigid rotors with PBE0-D3(BJ)'s unscaled harmonic vibrations. The entropy of modes under about 100 cm⁻¹ is damped by Grimme's formula. Only one conformer counts, so entropies and free energies of floppy molecules are rough. All the methods share these terms, and the spin–orbit shift.", "charges_and_bond_orders": "Intrinsic charges and spin populations come from the DFT code's own form of intrinsic atomic orbitals, and bond orders are Wiberg–Mayer indices in similar orbitals.", "spin_orbit_coupling": "Its shift is that of self-consistent two-component PBE0, in a triple-zeta basis with spin–orbit core potentials on heavy atoms. A light degenerate radical has its first-order lowering instead, and a free F, Cl or Br atom has its hydride's shift plus that lowering (an atom's from the DFT code's built-in PBE atom)."}, "check_against_measurements": "On 25 measured binding enthalpies of neutral ligands (mostly CO on transition metals, and amines and ethers on group 13), ωB97M-V is off by a mean of 13 kJ/mol (12%), and misses the marks that were set beforehand. Its changes between like molecules are 52% off, and 23 of the 27 clear ones have the right sign. The other methods' mean errors are PBE0-D3(BJ) 14% (a miss), r²SCAN-D4 17% (a miss), ωB97M(2) 27% (a miss), CCSD(T) 9.9% on 18. CCSD(T)'s leaves out 2 cases with a free Cu atom or opposed spins, withheld by a rule made after this check showed that such values can be far off.", "check_of_the_search": "Of 139 random reactions that were searched again, with 2.5 times the effort and other random starts, 0 of 263 species and 2 of 32 saddles came out over 4 kJ/mol lower. The largest fall in a barrier was 41 kJ/mol (13%). The reaction enthalpies moved by a mean of 0.1 kJ/mol (0.04%). That leaves out 1 whose repeat hadn't ended.", "products_less_reactants": {"enthalpy_at_298_K_kJ_per_mol": {"ωB97M-V": 147.6, "PBE0-D3(BJ)": 144.9, "r²SCAN-D4": 145.5, "ωB97M(2)": 162.4, "CCSD(T)": 157.7}, "agreement": "The 5 values agree on its sign. They span 17 kJ/mol, or 12% of ωB97M-V's.", "its_parts_kJ_per_mol": {"ωB97M-V electronic energy": 157.9, "spin–orbit shift": -0.8, "PBE0-D3(BJ) zero-point energy": -9.9, "heating to 298 K": 0.5}, "PBE0-D3(BJ)_entropy_at_298_K_J_per_mol_K": 165, "ωB97M-V_Gibbs_energy_at_1_bar_kJ_per_mol": {"298 K": 99, "500 K": 63, "700 K": 29}, "D3(BJ)_dispersion's_part_of_PBE0's_value_kJ_per_mol": 30.3}, "the_broken_bond_in_PBE0-D3(BJ)": {"ligand": "NMe3", "distances_Å": {"W–N": 2.379}, "bond_order": 0.27, "relaxed_force_constant_N_per_m": 104, "ligand's_intrinsic_charge_e": 0.2, "ligand's_Bader_charge_e": 0.1, "electronic_energy_to_part_the_unrelaxed_fragments_kJ_per_mol": 165, "their_relaxation_afterwards_kJ_per_mol": {"the rest": -4, "the ligand": -6}}, "ceilings_on_the_rate": {"method": "A rough ceiling, as no path was searched: the equilibrium constant, times the rate at which the two products would rejoin if every collision of hard spheres 5 Å across did so, and at most kT/h. A barrier to rejoining, a change of spin or the need to line up makes the real rate lower, perhaps by powers of ten. It's the forward rate alone, in the high-pressure limit, so a small molecule at a reactor's pressure can be far slower, and a surface far faster. The rates aren't checked against measurements, and an error of 10 kJ/mol changes one 8-fold at 300 °C. The methods share their entropies, whose error can be tenfold too, and isn't in the spread.", "200 °C": {"log10_of_the_rate_per_s": {"ωB97M-V": 2.2, "PBE0-D3(BJ)": 2.5, "r²SCAN-D4": 2.4, "ωB97M(2)": 0.6, "CCSD(T)": 1.1}, "spread_across_methods_in_powers_of_ten": 1.9, "in_ωB97M-V": {"set_by": "the products' parting", "ΔH_kJ_per_mol": 145, "log10_of_the_prefactor_of_exp(−ΔH/RT)_per_s": 18.3}}, "300 °C": {"log10_of_the_rate_per_s": {"ωB97M-V": 5.1, "PBE0-D3(BJ)": 5.3, "r²SCAN-D4": 5.2, "ωB97M(2)": 3.7, "CCSD(T)": 4.1}, "spread_across_methods_in_powers_of_ten": 1.6, "in_ωB97M-V": {"set_by": "the products' parting", "ΔH_kJ_per_mol": 144, "log10_of_the_prefactor_of_exp(−ΔH/RT)_per_s": 18.2}}, "400 °C": {"log10_of_the_rate_per_s": {"ωB97M-V": 7.0, "PBE0-D3(BJ)": 7.3, "r²SCAN-D4": 7.2, "ωB97M(2)": 5.9, "CCSD(T)": 6.3}, "spread_across_methods_in_powers_of_ten": 1.4, "in_ωB97M-V": {"set_by": "the products' parting", "ΔH_kJ_per_mol": 143, "log10_of_the_prefactor_of_exp(−ΔH/RT)_per_s": 18.1}}}, "species": [{"species": "W(CO)5(NMe3)", "name": "pentacarbonyl(trimethylamine)tungsten", "formula": "C8H9NO5W", "spin": "singlet", "spins_tried": ["singlet", "triplet", "quintet"], "starts_relaxed": {"by the learned potential": 36, "by DFT, until clearly higher": 3}, "in_PBE0-D3(BJ)": {"bonds_to_the_centre": [{"ligand": "CO", "count": 1, "distances_Å": {"W–C": 1.97}, "bond_order": 1.08, "relaxed_force_constant_N_per_m": 339, "ligand's_intrinsic_charge_e": -0.09}, {"ligand": "CO", "count": 4, "distances_Å": {"W–C": 2.034}, "bond_order": 0.87, "relaxed_force_constant_N_per_m": 246, "ligand's_intrinsic_charge_e": -0.09}, {"ligand": "NMe3", "count": 1, "distances_Å": {"W–N": 2.379}, "bond_order": 0.27, "relaxed_force_constant_N_per_m": 104, "ligand's_intrinsic_charge_e": 0.2}], "angles_degrees": {"C–W–C": [87, 88, 89, 90, 91, 175, 176], "C–W–N": [90, 92, 93, 94, 178]}, "centre's_charge_e": {"intrinsic": 0.24, "Bader": 1.55}, "dipole_moment_D": 6.6, "highest_filled_level_eV": -6.23, "orbital_gap_eV": 4.32, "zero_point_energy_kJ_per_mol": 435.5, "entropy_at_298_K_J_per_mol_K": 566, "strongest_harmonic_infrared_bands_[cm⁻¹,km/mol]": [[398, 119], [1507, 85], [2038, 5695], [2171, 115], [3021, 156]], "atoms_Å": "W 0.000 0.000 0.000; C -1.193 -1.110 -1.107; O -1.887 -1.761 -1.751; C -1.653 0.588 1.029; O -2.622 0.884 1.558; C 0.219 -1.594 1.245; O 0.303 -2.520 1.911; C 1.540 -0.657 -1.155; O 2.357 -1.057 -1.847; C -0.317 1.514 -1.320; O -0.537 2.325 -2.095; C 1.727 2.604 0.772; N 1.460 1.287 1.367; C 0.877 1.498 2.699; C 2.747 0.599 1.542; H 2.179 2.478 -0.210; H 2.410 3.181 1.408; H 0.794 3.154 0.664; H 0.667 0.537 3.165; H -0.052 2.056 2.611; H 1.572 2.061 3.335; H 2.586 -0.379 1.990; H 3.407 1.186 2.193; H 3.231 0.468 0.576"}}, {"species": "W(CO)5", "name": "pentacarbonyltungsten", "formula": "C5O5W", "spin": "singlet", "spins_tried": ["singlet", "triplet", "quintet"], "starts_relaxed": {"by the learned potential": 42, "by DFT, until clearly higher": 4}, "in_PBE0-D3(BJ)": {"bonds_to_the_centre": [{"ligand": "CO", "count": 4, "distances_Å": {"W–C": 2.04}, "bond_order": 0.85, "relaxed_force_constant_N_per_m": 238, "ligand's_intrinsic_charge_e": -0.05}, {"ligand": "CO", "count": 1, "distances_Å": {"W–C": 1.928}, "bond_order": 1.28, "relaxed_force_constant_N_per_m": 385, "ligand's_intrinsic_charge_e": -0.04}], "angles_degrees": {"C–W–C": [89, 90, 178, 179]}, "centre's_charge_e": {"intrinsic": 0.23, "Bader": 1.46}, "dipole_moment_D": 2.82, "highest_filled_level_eV": -6.98, "orbital_gap_eV": 3.47, "zero_point_energy_kJ_per_mol": 109.6, "entropy_at_298_K_J_per_mol_K": 443, "strongest_harmonic_infrared_bands_[cm⁻¹,km/mol]": [[397, 120], [589, 36], [621, 58], [2041, 1027], [2072, 4832]], "atoms_Å": "W 0.000 0.000 0.000; C 0.939 -1.096 -1.442; O 1.513 -1.698 -2.220; C -0.891 1.103 1.466; O -1.339 1.726 2.309; C 1.702 0.277 0.862; O 2.717 0.443 1.375; C -0.261 -1.689 1.114; O -0.358 -2.623 1.759; C 0.305 1.697 -1.091; O 0.524 2.650 -1.675"}}, {"species": "NMe3", "name": "trimethylamine", "formula": "C3H9N", "smiles": "CN(C)C", "spin": "singlet"}], "run_times": ["search over shapes, conformers and spins, with the learned potential OrbMol-v2, 3 runs (11 to 24 atoms): 18 to 343 s each on 4 vCPUs (AMD EPYC).", "PBE0-D3(BJ) relaxations and vibrations, in the DFT code (24 atoms): 1,637 s on 16 vCPUs (AMD EPYC).", "single points in four functionals, with PBE0's charges and bond orders, in the DFT code (24 atoms): 302 s on 16 vCPUs (AMD EPYC).", "PBE0-D3(BJ) relaxations and vibrations, in the DFT code (11 atoms): 1,379 s on 8 vCPUs (AMD EPYC).", "single points in four functionals, with PBE0's charges and bond orders, in the DFT code (11 atoms): 186 s on 8 vCPUs (AMD EPYC).", "PBE0-D3(BJ) relaxations and vibrations, in the DFT code (13 atoms): 19 s on 4 vCPUs (AMD EPYC).", "single points in four functionals, with PBE0's charges and bond orders, in the DFT code (13 atoms): 40 s on 4 vCPUs (AMD EPYC).", "PBE0 single points without and with spin–orbit coupling, in the DFT code, 2 runs (11 to 24 atoms): 8 to 71 s each on 8 vCPUs (AMD EPYC).", "CCSD(T) in a triple-zeta basis, and MP2 in a quadruple-zeta one, in the DFT code (24 atoms): 79 s on one H200.", "CCSD(T) in a triple-zeta basis, and MP2 in a quadruple-zeta one, in the DFT code (11 atoms): 418 s on 16 vCPUs (AMD EPYC).", "PBE0 single points without and with spin–orbit coupling, in the DFT code (13 atoms): 5 s on 4 vCPUs (AMD EPYC).", "CCSD(T) in a triple-zeta basis, and MP2 in a quadruple-zeta one, in the DFT code (13 atoms): 22 s on 8 vCPUs (AMD EPYC).", "PBE0-D3(BJ) single points of the two unrelaxed fragments, in the DFT code (11 atoms): 21 s on 8 vCPUs (AMD EPYC)."]}